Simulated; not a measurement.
{"formula": "TbPtGe2", "space_group": "Immm", "property": "Bader charges", "method": {"name": "r²SCAN, with Bader's analysis of the density", "program": "our DFT code", "known_error": "In our tests on ten compounds of lanthanides with 4f in the core, our DFT code's charge on the lanthanide was 0.03 to 0.08 e higher than VASP's, and no other element's differed by more."}, "notes": ["Sites are numbered by element in the order of the structure's list, and are given only where an element's atoms differ by 0.05 e or more.", "A Bader charge is not an oxidation state: in a salt it's usually smaller, and in an alloy it also counts how the atoms share the space.", "Our own script averages the atoms' charges, and gives any maximum of the density on a bond between two like atoms of a non-metal or metalloid to those atoms.", "Electrons between the atoms, as in an electride, count as an atom's unless the density has a maximum there.", "The values leave out spin–orbit coupling.", "The remaining notes are on the crystal's structure and ground state.", "Tb is calculated as trivalent, with its 4f electrons held in the core, so their moment and levels are left out. Its PAW file is pslibrary's, regenerated with an added f projector that was set by agreement with VASP.", "The ground state's values with spin–orbit coupling are our DFT code's without it, plus the changes that VASP finds in r²SCAN, since our DFT code can't add it with our PAW files that hold 4f electrons in the core."], "structure": {"cell": {"a": 4.328, "b": 8.7, "c": 16.42}, "sites": [["Tb", "4g", 0, 0.2382, 0], ["Tb", "4i", 0, 0, 0.2011], ["Pt", "8l", 0, 0.2474, 0.3517], ["Ge", "4i", 0, 0, 0.4274], ["Ge", "4j", 0.5, 0, 0.0739], ["Ge", "8l", 0, 0.3496, 0.201]], "relaxed_in": "r²SCAN", "starting_structure": "a measured one from the Crystallography Open Database"}, "values": {"mean_charges_e": {"Tb": 1.64, "Pt": -1.35, "Ge": -0.15}, "charges_of_unlike_sites_e": {"Tb1": 1.69, "Tb2": 1.59, "Ge1": -0.13, "Ge2": -0.61, "Ge3": 0.07}, "mean_basin_volumes_Å3": {"Tb": 17.1, "Pt": 22.9, "Ge": 18.6}}, "ground_state": {"method": "r²SCAN", "program": "our DFT code", "energy_above_hull_meV_per_atom": 0, "magnetic_order_without_4f_moments": "none"}, "run_times": {"this_property": ["Our DFT code, r²SCAN single point with Bader charges (16 atoms, 288 k-points): 22 s on 16 vCPUs (AMD EPYC)."]}}